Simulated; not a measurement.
{"molecule": "ScCl2(NCO)", "what": "The cross section and rate for the ionisation of dichloro(isocyanato)scandium by electrons, with its polarisability, in the gas", "formula": "CCl2NOSc", "ligands": {"NCO": "isocyanato"}, "about": "Each species is calculated as one molecule in vacuum, in its lowest form found. Molecules are chosen to fill series, and some have never been made.", "series": ["The ions of MCl2(NCO), in the gas", "The ions of ScCl2X, in the gas", "The ions of ScCl₃₋ₙ(NCO)ₙ, in the gas"], "method": {"structure": "The lowest form found of the neutral, a singlet, from starts that the learned potential OrbMol-v2 proposed. It was relaxed in ωB97X-D3(BJ), in PySCF.", "cross_section": "The binary-encounter-Bethe (BEB) model of Kim and Rudd (Phys. Rev. A 50, 3954), a formula with no fitted constant, on the binding and kinetic energies of Hartree–Fock orbitals from PySCF 2.15.1. Those are in def2-TZVP. The level with the largest share (93%) of the orbital that ωB97X-D3(BJ)'s ion lacks is moved to ωB97M-V's vertical ionisation energy, as is any that lies above that, and the others keep Hartree–Fock's energies, which are often too deep. The rates depend strongly on those levels, so they're rougher than the peak. It's the total over all the ions that a collision gives, but leaves out excitation followed by autoionisation. Orbitals of like energies are listed together. Atoms beyond Ne have that basis uncontracted, and SBKJC core potentials, after Huo and Kim (Chem. Phys. Lett. 319, 576). Ionisation from those cores is left out.", "on_G₀W₀'s_levels": "The same sum, on ωB97X-D3(BJ)'s orbitals in that basis, with their binding energies from PySCF's G₀W₀ (density-fitted, by analytic continuation), and with no level moved. Each estimates a band of the photoelectron spectrum, without spin–orbit coupling, though beyond about 20 eV a real band often breaks up into satellites. Levels that DFT puts deeper than 40 eV only keep DFT's energies, and are marked so. A level's make-up is Löwdin's, in the free atoms' orbitals.", "dipole_and_polarisability": "ωB97M-V without its VV10 term, in PySCF, with all electrons in x2c-TZVPPall and diffuse functions. The polarisability is the electronic part alone, from the dipole in small static fields."}, "checks_against_measurements": ["On 1 measured peak cross section of a transition metal's compound, BEB on Hartree–Fock's levels is off by 0.30 Å² (2.0%), but that is too few to judge. BEB on G₀W₀'s levels is off by 9.7%.", "The rates, and the cross sections away from the peak, aren't checked.", "On 23 measured first photoelectron bands of transition metals' compounds (mostly closed shells), G₀W₀ is off by a mean of 0.25 eV (2.6%) and at most 0.7 eV, which passes the limit of 5% that was set beforehand. Their deeper levels aren't checked.", "On 16 measured polarisabilities (of hydrides, halides, three metallocenes and OsO4), ωB97M-V is off by a mean of 0.31 Å³ (3.6%), which passes the limit of 6% that was set beforehand, as do its trends. It had no case like this one, so this counts as unchecked."], "vertical_ionisation_energy_eV": {"ωB97M-V": 11.12, "PBE0-D3(BJ)": 10.75, "r²SCAN-D4": 10.45, "B2GP-PLYP-D3(BJ)": 11.24, "CCSD(T)": 11.18}, "Hartree–Fock_orbitals_[binding_eV,kinetic_eV,electrons]": [[12.2, 42.4, 2, "moved to the ionisation energy"], [12.4, 48.3, 2], [12.8, 28.6, 2], [13.0, 22.3, 6], [13.8, 28.4, 2], [14.2, 25.8, 2], [17.7, 46.7, 4], [18.6, 57.0, 2], [20.4, 69.2, 2], [29.1, 15.8, 4], [33.6, 59.8, 2], [40.0, 75.2, 2], [46.7, 56.9, 6], [74.4, 32.6, 2], [310.3, 435.9, 2], [423.8, 601.8, 2], [560.9, 794.4, 2]], "BEB_cross_section_Å²": {"12 eV": 0.0757, "15 eV": 1.29, "20 eV": 4.21, "30 eV": 8.38, "50 eV": 11.9, "70 eV": 12.9, "100 eV": 12.7, "200 eV": 10.3, "500 eV": 6.18, "1000 eV": 3.78}, "its_peak": {"eV": 80, "Å²": 12.9}, "BEB_rate_coefficient_for_Maxwellian_electrons_m³_per_s": {"kT = 2 eV": {"value": 1.6e-16, "with_the_methods'_highest_and_lowest_ionisation_energies": [1.6e-16, 1.9e-16]}, "kT = 3 eV": {"value": 1.8e-15, "with_the_methods'_highest_and_lowest_ionisation_energies": [1.8e-15, 1.9e-15]}, "kT = 5 eV": {"value": 1.4e-14, "with_the_methods'_highest_and_lowest_ionisation_energies": [1.4e-14, 1.5e-14]}, "kT = 10 eV": {"value": 8.2e-14, "with_the_methods'_highest_and_lowest_ionisation_energies": [8.2e-14, 8.4e-14]}}, "on_G₀W₀'s_levels": {"G₀W₀_levels_[binding_eV,kinetic_eV,electrons,make-up]": [[11.3, 47.0, 2, "46% N 2p, 29% O 2p"], [11.5, 51.7, 2, "56% N 2p, 36% O 2p"], [12.1, 27.4, 2, "81% Cl 3p"], [12.3, 23.2, 6, "90% Cl 3p"], [12.8, 30.7, 2, "84% Cl 3p"], [13.2, 27.3, 2, "86% Cl 3p"], [16.0, 46.3, 4, "42% O 2p, 37% C 2p"], [16.3, 59.1, 2, "46% N 2p, 22% O 2p"], [17.8, 70.0, 2, "48% O 2p"], [24.4, 16.0, 4, "90% Cl 3s"], [28.6, 61.4, 2, "44% N 2s, 27% C 2p"], [34.1, 76.4, 2, "55% O 2s"], [41.0, 56.4, 6, "98% Sc 3p", "DFT's"], [63.9, 32.3, 2, "98% Sc 3s", "DFT's"], [283.5, 435.2, 2, "99% C 1s", "DFT's"], [392.5, 601.2, 2, "100% N 1s", "DFT's"], [524.4, 793.7, 2, "100% O 1s", "DFT's"]], "BEB_cross_section_Å²": {"12 eV": 0.0827, "15 eV": 1.87, "20 eV": 5.25, "30 eV": 9.87, "50 eV": 13.7, "70 eV": 14.6, "100 eV": 14.3, "200 eV": 11.5, "500 eV": 6.85, "1000 eV": 4.17}, "its_peak": {"eV": 76, "Å²": 14.7}, "BEB_rate_coefficient_for_Maxwellian_electrons_m³_per_s": {"kT = 2 eV": 2.3e-16, "kT = 3 eV": 2.4e-15, "kT = 5 eV": 1.8e-14, "kT = 10 eV": 9.8e-14}, "agreement": "Its first level, at 11.34 eV, is 2% above ωB97M-V's vertical ionisation energy. Its peak is 13% above that on Hartree–Fock's levels, and its rate at kT = 3 eV is 33% above theirs."}, "in_ωB97M-V": {"dipole_moment_D": 0.51, "mean_polarisability_Å³": 12.6}, "atoms_in_ωB97X-D3(BJ)_Å": "Sc 0.000 0.000 0.000; Cl 0.700 -2.165 -0.016; Cl 1.400 1.691 -0.601; O -4.076 0.913 1.167; C -2.980 0.668 0.855; N -1.846 0.416 0.533", "run_times": ["ωB97X-D3(BJ) relaxations of a neutral species, with its vibrations, and its single points in four functionals and with spin–orbit coupling, and its ions at that structure, its Hartree–Fock orbitals and its dipole in small fields, in PySCF (6 atoms): 723 s on 4 vCPUs (AMD EPYC).", "ωB97X-D3(BJ) single points of a neutral and its cation, with the neutral's Hartree–Fock orbitals and G0W0 levels, in PySCF (6 atoms): 89 s on 4 vCPUs (Intel Xeon)."]}